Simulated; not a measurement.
{"formula": "KVO2F2", "space_group": "P2_1/m", "property": "effective masses", "method": {"name": "r²SCAN without spin–orbit coupling or phonons, as the bare bands' conductivity masses, averaged over each edge's carriers at 300 K", "program": "The DFT code and BoltzTraP2 26.3.1", "known_error": "In our tests against HSE06 with spin–orbit coupling, r²SCAN's mean masses were 8% off for the electrons of 12 semiconductors and 13% off for the holes of nine, which were mostly too light."}, "notes": ["A carrier's mass is the harmonic mean over directions.", "The distance to the next band is the least at one k-point, among the states within 0.1 eV of the edge.", "Values are capped at 50 mₑ. A heavier mass is only rough, and the interpolation's noise can make it far too light.", "Coordinates of k are in the reciprocal axes of the conventional cell.", "The remaining notes are on the crystal's structure and ground state.", "In our tests on thirteen oxides of pentavalent V, the gap in r²SCAN was from 13% narrower than the measured one to 30% wider, and more often wider."], "values": {"electron_mass_mₑ": 2.5, "electron_masses_by_direction_mₑ": {"along b": 0.83, "along a": "over 50", "normal to the ab plane": "over 50"}, "electron_density_of_states_mass_mₑ": 9.5, "effective_density_of_conduction_states_at_300_K_per_cm3": 7.4e+20, "conduction_bottom_at": "zone-boundary point k = (0.5, 0, 0)", "distance_to_the_next_conduction_band_eV": 0.02, "hole_mass_mₑ": 1.9, "hole_masses_by_direction_mₑ": {"along b": 0.67, "along [101]": 18, "at 9° from [10−1]": "over 50"}, "hole_density_of_states_mass_mₑ": 10, "effective_density_of_valence_states_at_300_K_per_cm3": 8.1e+20, "valence_top_at": "near k = (0, 0.31, 0.48)", "distance_to_the_next_valence_band_eV": 0.29}, "structure": {"cell": {"a": 6.717, "b": 3.549, "c": 7.78, "beta": 106.15}, "sites": [["K", "2e", 0.1102, 0.25, 0.2573], ["V", "2e", 0.3683, 0.25, 0.8183], ["O", "2e", 0.207, 0.25, 0.6238], ["O", "2e", 0.5895, 0.25, 0.1207], ["F", "2e", 0.1591, 0.25, 0.9365], ["F", "2e", 0.6107, 0.25, 0.7512]], "relaxed_in": "r²SCAN", "starting_structure": "a calculated one, made by putting other elements into a structure from the Materials Project or the Crystallography Open Database and relaxing it with the learned potential PET-OMat"}, "ground_state": {"method": "r²SCAN", "program": "dft", "energy_above_hull_meV_per_atom": 21, "magnetic_order": "none"}, "notes_on_the_results": {"notes": ["Electrons, whose edge lies at the zone-boundary point k = (0.5, 0, 0): 0.83 mₑ along b, 140 along a and 7900 normal to the ab plane, with a harmonic mean of 2.46. Their density-of-states mass, with all bands and valleys, is 9.53 mₑ. At the edge's own wavevector, the next band lies 0.08 eV higher. Among the states within 0.1 eV of the edge, that vertical distance falls to about 0.02 eV.", "Holes, whose edge lies at a point near k = (0, 0.31, 0.48): 0.67 mₑ along b, 17.6 along [101] and 3100 at 9° from [10−1], with a harmonic mean of 1.93. Their density-of-states mass, with all bands and valleys, is 10.2 mₑ. At the edge's own wavevector, the next band lies 0.41 eV lower. Among the states within 0.1 eV of the edge, that vertical distance falls to about 0.29 eV.", "The remaining notes are on the crystal's structure and ground state.", "The crystal lies 21 meV per atom above another structure of this formula, one from our own calculations in space group P2_1."]}, "run_times": {"this_property": ["r²SCAN single point with band energies, 2 runs (12 atoms, 48 k-points): 5 s (bands at 2 k-points) and 10 s (bands at 88 k-points) on 4 vCPUs (AMD EPYC).", "r²SCAN single point with band energies, 4 runs (12 atoms, 48 k-points): from 8 s (bands at 269 k-points) to 13 s (bands at 320 k-points) on 16 vCPUs (Intel Xeon), summing to 39 s.", "BoltzTraP2, band interpolation and Boltzmann transport (12 atoms, 6 bands, 618 irreducible k-points): 8 s on 4 vCPUs (AMD EPYC).", "Together these used 12 vCPU-minutes."]}}